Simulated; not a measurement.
{"material": "Ir2P", "structure_type": "space group Fm-3m", "space_group": "Fm-3m (225)", "method": "Plane-wave PAW DFT, on a perfect, fully ordered crystal. r²SCAN, PBEsol and RPBE each relaxed it at 0 K within its space group, and searched its primitive cell for a lower electronic or magnetic state. Each keeps its own lattice. The main method is r²SCAN, whose lattice and moments any further method takes, with no such search. Spin–orbit coupling is left out unless it's named. The linearised Boltzmann equation was solved with harmonic phonons and their couplings from density-functional perturbation theory. It leaves out thermal expansion, anharmonicity, defects, and scattering by other electrons or by spins. A mean resistivity is that of the mean conductivity. A mean free path is the Fermi surface's ρλ over the resistivity, unless it's weighted by the current.", "lab_check": "This method missed its lab check. At room temperature the main method differed from the measured phonon-limited resistivities of 10 compounds by a factor of 1.6 on average (7 too low). Studies of one compound can differ by 70%. It differed from 16 less certain values, most of which include defects' resistance, by a factor of 1.9 on average (15 too low).", "conventional_cell_by_method": {"r²SCAN": {"a_A": 5.5482}, "PBEsol": {"a_A": 5.5332}, "RPBE": {"a_A": 5.6095}}, "primitive_cell_in_r²SCAN": {"vectors_A": [[0.0, 2.7741, 2.7741], [2.7741, 0.0, 2.7741], [2.7741, 2.7741, 0.0]], "fractional_sites": [["Ir", 0.25, 0.25, 0.25], ["Ir", 0.75, 0.75, 0.75], ["P", 0.0, 0.0, 0.0]]}, "doubts": ["Some of these results are doubtful; see the notes after them."], "by_method": {"r²SCAN": {"resistivity_uohm_cm": {"295 K": 3.78, "373 K": 4.89, "673 K": 9.1}, "at_295_K": {"mean_free_path_nm": 24.3, "current_weighted_mean_free_path_nm": 24.9}, "on_the_0_K_Fermi_surface": {"electron_phonon_coupling": 0.247, "transport_coupling": 0.214, "log_mean_phonon_meV": 15.2, "squared_plasma_energy_eV2": 63.0}}, "PBEsol": {"resistivity_uohm_cm": {"295 K": 4.19, "373 K": 5.43, "673 K": 10.1}, "at_295_K": {"mean_free_path_nm": 21.7, "current_weighted_mean_free_path_nm": 22.4}, "on_the_0_K_Fermi_surface": {"electron_phonon_coupling": 0.262, "transport_coupling": 0.228, "log_mean_phonon_meV": 13.5, "squared_plasma_energy_eV2": 61.2}}, "r²SCAN with spin–orbit coupling": {"resistivity_uohm_cm": {"295 K": 4.96, "373 K": 6.44, "673 K": 12.0}, "at_295_K": {"mean_free_path_nm": 19.0, "current_weighted_mean_free_path_nm": 19.8}, "on_the_0_K_Fermi_surface": {"electron_phonon_coupling": 0.264, "transport_coupling": 0.241, "log_mean_phonon_meV": 15.9, "squared_plasma_energy_eV2": 54.6}}}, "no_result_at_295_K": {"RPBE": "Its harmonic phonons have imaginary modes, of up to 1.9i meV, beside which the resistivity has no converged value. With any such modes left out, the bulk's mean came to 5.5 µΩ cm at 295 K, which may be far off."}, "no_result_at_373_K": {"RPBE": "Its harmonic phonons have imaginary modes, of up to 1.9i meV, beside which the resistivity has no converged value. With any such modes left out, the bulk's mean came to 7.09 µΩ cm at 373 K, which may be far off."}, "no_result_at_673_K": {"RPBE": "Its harmonic phonons have imaginary modes, of up to 1.7i meV, beside which the resistivity has no converged value. With any such modes left out, the bulk's mean came to 13.1 µΩ cm at 673 K, which may be far off."}, "mean_resistivity_at_295_K": {"range_across_methods_as_percent_of_their_mean": 28.0, "over_copper's_in_the_same_functional": {"r²SCAN": 2.28, "PBEsol": 2.59, "r²SCAN with spin–orbit coupling": 2.99}}, "convergence_in_r²SCAN_at_295_K": {"meshes": {"electrons": [20, 20, 20], "phonons": [4, 4, 4], "scattering": [20, 20, 20]}, "compared_with": {"electrons": [30, 30, 30], "phonons": [6, 6, 6], "scattering": [28, 28, 28]}, "largest_change_of_the_resistivity_along_an_axis_percent": 0.0}, "notes_on_the_results": {"doubts": ["In PBEsol and RPBE the program warned that its phonons hadn't converged with their meshes.", "Its lattice has imaginary harmonic phonons at 295 K in RPBE, of up to 1.9i meV. Whether the real crystal keeps this structure wasn't calculated."]}, "run_times": ["r²SCAN relaxation of the crystal, with a search for lower electronic states, in the DFT code (3 atoms): 28 s on 32 vCPUs (AMD EPYC).", "PBEsol relaxation of the crystal, with a search for lower electronic states, in the DFT code (3 atoms): 17 s on 32 vCPUs (Intel Xeon).", "RPBE relaxation of the crystal, with a search for lower electronic states, in the DFT code (3 atoms): 24 s on 32 vCPUs (Intel Xeon).", "r²SCAN phonons and phonon-limited resistivity, in the DFT code, 2 runs (3 atoms): 503 to 564 s each on 32 vCPUs (AMD EPYC 9755).", "PBEsol phonons and phonon-limited resistivity, in the DFT code, 2 runs (3 atoms): 200 to 250 s each on 32 vCPUs (AMD EPYC 9755).", "RPBE phonons and phonon-limited resistivity, in the DFT code (3 atoms): 263 s on 32 vCPUs (AMD EPYC 9755).", "r²SCAN with spin–orbit coupling phonons and phonon-limited resistivity, in the DFT code, 2 runs (3 atoms): 872 to 1,645 s each on 32 vCPUs (AMD EPYC, AMD EPYC 9755).", "RPBE phonons and phonon-limited resistivity, in the DFT code (3 atoms): 35 s on one H100.", "r²SCAN phonons and phonon-limited resistivity, in the DFT code (3 atoms): 104 s on one H100."]}